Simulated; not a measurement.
{"formula": "SrLaGa3O7", "space_group": "Cmm2", "property": "orbital make-up of the electronic states", "method": {"name": "r²SCAN, with Löwdin's projections of the states", "program": "our DFT code", "known_error": "In our tests on 61 crystals, our DFT code and VASP agreed within 0.05 eV on a centre and 1 point on a share nine times in ten, but another choice of orbitals often changes a share by 10 to 60% of itself, and typically moves a centre by 0.1 eV, or by 0.3 for an early metal's d and 0.7 for a metal's p."}, "notes": ["Our DFT code projects the states on free atoms' orbitals, made orthogonal by Löwdin's method, and our own script averages over energy, so counts and shares are approximate.", "A shell's centre is the mean energy of the middle 80% of its filled states, over all its element's atoms, and its marks are the means around their 10% and 90% points. Its count includes its share of the bonds, so a formally empty shell has one too.", "What a shell has below the lowest energy that is counted, as in the 2s bands of N, O and F, is left out, so its count can be short.", "Energies are from the valence-band top, and states are counted down to −12 eV, or −17 for Ga 4s. A shell may have gaps between its marks, so its centre is a mean and needn't be a level. Weight in a distant band can pull a mark far out, and the centre too.", "The shares of the highest filled and the lowest empty state are means over any states that are degenerate with them. Those within 0.3 eV can differ, since a flatter band nearby can outweigh that state.", "The empty d shell of Sr is projected on for the shares, and not for the counts.", "The d shells of Sr and La are wide enough to take in part of the neighbours' states, so their weight in the filled states can be too high.", "The f shell of La is empty in the free atom, so its count is mixed in from other states, and its weight in the filled states depends much on the projection.", "The remaining notes are on the crystal's structure and ground state.", "The gap in r²SCAN is typically 20 to 30% too narrow, by our tests."], "caution": "Some of these results are doubtful; see the notes after them.", "values": {"filled_shells": {"La 5d": {"electrons_per_atom": 1.1, "centre_eV": -2.05, "lower_mark_eV": -4.2, "upper_mark_eV": -0.8}, "La 4f": {"electrons_per_atom": 0.2, "centre_eV": -1.24, "lower_mark_eV": -3.5, "upper_mark_eV": -0.3}, "Ga 4s": {"electrons_per_atom": 0.5, "centre_eV": -4.89, "lower_mark_eV": -6.9, "upper_mark_eV": -3.4}, "Ga 4p": {"electrons_per_atom": 0.8, "centre_eV": -2.8, "lower_mark_eV": -5.5, "upper_mark_eV": -1.5}, "O 2p": {"electrons_per_atom": 5.0, "centre_eV": -1.63, "lower_mark_eV": -4.1, "upper_mark_eV": -0.4}}, "shares_within_0.3_eV_of_the_valence_band_top_percent": {"O 2p": 93, "La 4f": 1, "Sr 4d": 1, "La 5d": 1, "Ga 4p": 1, "the rest": 4}, "shares_within_0.3_eV_of_the_conduction_band_bottom_percent": {"Ga 4s": 18, "O 2p": 13, "Ga 4p": 2, "Sr 4d": 2, "La 5d": 1, "La 4f": 1, "the rest": 65}, "shares_of_the_highest_filled_state_percent": {"O 2p": 93, "La 4f": 1, "Sr 4d": 1, "the rest": 5}, "shares_of_the_lowest_empty_state_percent": {"Ga 4s": 18, "O 2p": 10, "Sr 4d": 1, "La 5d": 1, "Ga 4p": 1, "the rest": 70}}, "structure": {"cell": {"a": 11.395, "b": 11.372, "c": 5.336}, "sites": [["Sr", "4e", 0, 0.1616, 0], ["La", "4d", 0.3364, 0, 0.0173], ["Ga", "4c", 0.25, 0.25, 0.51], ["Ga", "4d", 0.144, 0, 0.4751], ["Ga", "4e", 0, 0.3565, 0.5426], ["O", "2a", 0, 0, 0.3273], ["O", "2b", 0, 0.5, 0.7067], ["O", "4d", 0.1485, 0, 0.8119], ["O", "4e", 0, 0.3683, 0.205], ["O", "8f", 0.1264, 0.2918, 0.7114], ["O", "8f", 0.2158, 0.1241, 0.305]], "relaxed_in": "r²SCAN", "starting_structure": "a calculated one from the Alexandria database"}, "ground_state": {"method": "r²SCAN", "program": "our DFT code", "energy_above_hull_meV_per_atom": 0, "magnetic_order": "none"}, "notes_on_the_results": {"notes": ["The rest of the states lies in shells that aren't named, such as most elements' outer s, or in no orbital, as between the atoms. At the conduction-band bottom it is so large that the named shells are a poor description. Most metals' empty p shells aren't projected on, so their neighbours' counts and shares take in part of that weight."]}, "run_times": {"this_property": ["Our DFT code, r²SCAN single point with density of states, 2 runs (24 atoms, 45 k-points, 539-point k-mesh for the density of states): 93 s to 1.9 min each on 16 vCPUs (AMD EPYC).", "Of these, the runs added for the analysis of the shells (methods run: r²SCAN) used 25 vCPU-minutes.", "Of these, the runs added for the analysis of the band edges (methods run: r²SCAN) used 30 vCPU-minutes.", "A calculation may also rest on runs that weren't added for it."]}}